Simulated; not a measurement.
{"formula": "Cs2LiIrCl6", "space_group": "P-3m1", "property": "relaxed structure and formation energy", "method": {"name": "r²SCAN+rVV10", "program": "dft"}, "notes": ["A learned potential took the relaxation's first steps, and DFT finished it. No distortion of lower symmetry was looked for, except any that an order of spins or orbitals brings, so the crystal may be unstable against one.", "The values with spin–orbit coupling rest on a further run, with no atom moved. All the others leave it out.", "The hull is built from a list of measured and predicted phases of these elements, in the same method. Most of those were relaxed by a learned potential and then loosely by DFT, which in a few left the potential's cell as it was.", "In our tests the cohesive energies of 22 transition metals missed by 0.4 eV per atom on average, and a compound carries its elements' errors in proportion.", "The formation energy is relative to bcc Cs, bcc Li, fcc Ir and Cl₂ molecules.", "Our list of phases has no other structure of this formula, so none was compared.", "In our tests on compounds of Rh, Ir, Pd, Pt or Au with oxygen or a halogen, the gap in r²SCAN+rVV10 was typically 30 to 50% narrower than HSE06's, which may itself be too wide.", "With spin–orbit coupling a gap in r²SCAN+rVV10 is usually too narrow, so it needn't be nearer the real one than the gap without."], "values": {"formation_energy_eV_per_atom": -1.754, "energy_above_hull_meV_per_atom": 0, "cohesive_energy_eV_per_atom": 3.62, "band_gap_eV": 2.35, "gap_is_direct": false, "least_direct_gap_eV": 2.39, "density_g_per_cm3": 4.31, "volume_Å3_per_atom": 26.08, "magnetic_order": "none", "formation_energy_with_spin_orbit_eV_per_atom": -1.76, "band_gap_with_spin_orbit_eV": 2.23, "least_direct_gap_with_spin_orbit_eV": 2.23, "dimensions_of_bonding": 3, "is_polar": false, "nearest_neighbours_Å": {"Ir–Cl": 2.37, "Li–Cl": 2.51, "Cs–Cl": 3.56}, "neighbours": {"Cs": "12 Cl (6 at 3.56, 3 at 3.61 and 3 at 3.77 Å) [CsCl₁₂ anticuboctahedron]", "Li": "6 Cl at 2.51 Å [LiCl₆ octahedron, angles 83 to 97°]", "Ir": "6 Cl at 2.37 Å [IrCl₆ octahedron]", "Cl": "1 Ir at 2.37 Å, 1 Li at 2.51 Å and 4 Cs (2 at 3.56, 1 at 3.61 and 1 at 3.77 Å)"}, "shortest_distances_of_other_pairs_Å": {"Li–Ir": 2.98}, "lowest_mixture_of_other_formulas": [{"formula": "Cs2IrCl6", "space_group": "Fm-3m", "share_of_atoms": 0.45, "formation_energy_eV_per_atom": -1.55, "structure_is_from": "the Materials Project"}, {"formula": "Cs3IrCl6", "space_group": "C2/c", "share_of_atoms": 0.333, "formation_energy_eV_per_atom": -1.762, "structure_is_by_analogy": true}, {"formula": "LiCl", "space_group": "Fm-3m", "share_of_atoms": 0.2, "formation_energy_eV_per_atom": -2.126, "structure_is_from": "the Materials Project"}, {"formula": "Ir", "share_of_atoms": 0.017}], "energy_above_that_mixture_meV_per_atom": -44}, "structure": {"cell": {"a": 7.107, "c": 5.963}, "sites": [["Cs", "2d", "1/3", "2/3", 0.247], ["Li", "1a", 0, 0, 0], ["Ir", "1b", 0, 0, 0.5], ["Cl", "6i", 0.1565, 0.8435, 0.7301]], "relaxed_in": "r²SCAN+rVV10", "before_relaxation": {"source": "a calculated one, made by putting other elements into a structure from the Materials Project or the Crystallography Open Database and relaxing it with the learned potential PET-OMat", "space_group": "P-3m1", "cell": {"a": 7.378, "c": 6.2}, "sites": [["Cs", "2d", "1/3", "2/3", 0.271], ["Li", "1a", 0, 0, 0], ["Ir", "1b", 0, 0, 0.5], ["Cl", "6i", 0.1502, 0.8498, 0.7267]]}}, "notes_on_the_results": {"notes": ["Through its 6 Cl, Li shares faces with 2 Ir. Through its 6 Cl, Ir shares faces with 2 Li. That count leaves out Cs.", "The relaxed crystal is itself among the listed phases, one from our own calculations.", "No moments survive from a start with parallel spins.", "The band gap is indirect, from M to L. The least direct gap lies at L."], "on_the_method": {"known_error": "On compounds with a large volume per atom in our tests, it missed measured formation enthalpies by 0.06 eV per atom and volumes by 1.7% on average. Its competing phases and elements may have used any of our builds. Put on one zero, their energies agreed within 0.13 meV per atom in nine of ten, but about one magnetic run in fifty ended in another state."}}, "run_times": {"relaxation_and_ground_state": ["r²SCAN+rVV10 single point, 3 runs (10 atoms): from 8 s (36 k-points) to 16 s (48 k-points, spin-polarised) on 4 vCPUs, summing to 37 s.", "r²SCAN+rVV10 relaxation (10 atoms, 48 k-points, 6 steps): 14 s on 4 vCPUs (Intel Xeon).", "r²SCAN+rVV10 single point with band energies, 2 runs (10 atoms, 48 k-points): 6 s (bands at 80 k-points) and 7 s (bands at 56 k-points) on 16 vCPUs (AMD EPYC).", "r²SCAN+rVV10+SOC single point with band energies, 2 runs (10 atoms, 36 k-points): 8 s (bands at 8 k-points) and 9 s (with a search for the band edges over many further k-points) on 16 vCPUs (AMD EPYC).", "Together these used 11 vCPU-minutes."]}}